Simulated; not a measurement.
{"formula": "ScGa2", "space_group": "Imma", "property": "surface energy and work function", "of": {"face": "(1 0 3)", "termination": "Sc, with 2 Ga at 0.34 Å beneath it as cut"}, "method": {"name": "r²SCAN on a slab", "program": "dft", "known_error": "In our r²SCAN tests, work functions were 0.2 eV too low on average and up to 0.7 (37 faces of 16 crystals), and five elements' mean surface energies within 21% of measurement; compounds' are untested."}, "notes": ["The surface stress is rough: in our test on one face of a metal, it went from 0.8 to 1.9 N/m with the mesh and the thickness.", "The cut breaks 33.3 Sc–Ga (2.94 to 3.43 Å), 8.3 Ga–Ga (2.50 to 2.57 Å) and 6.2 Sc–Sc (3.63 Å) bonds per nm², for the two new faces together.", "The slab is bare and stoichiometric. A learned potential (PET-OMat) chose its cut and starting positions, from which r²SCAN relaxed it. A reconstruction may have been missed, and no other thickness was tried."], "caution": "The crystal's structure or ground state is in some doubt; see the notes after the results.", "structure": {"cell": {"a": 4.086, "b": 6.6, "c": 7.868}, "sites": [["Sc", "4e", 0, 0.25, 0.0596], ["Ga", "8h", 0, 0.0466, 0.6588]], "relaxed_in": "r²SCAN", "starting_structure": "a measured one from the Crystallography Open Database", "slab": {"atoms": 30, "thickness_A": 11.0, "surface_cell": {"a": 6.6, "b": 8.0, "gamma": 114.4}}}, "values": {"surface_energy_J_per_m2": 1.06, "work_function_eV": 4.22, "tensile_surface_stress_averaged_over_directions_N_per_m": 1.5, "outer_atoms_move_out_from_slab_middle_A": {"Sc": -0.38}}, "ground_state": {"method": "r²SCAN", "program": "dft", "energy_above_hull_meV_per_atom": 0, "magnetic_order": "none"}, "notes_on_the_results": {"notes": ["The remaining notes are on the crystal's structure and ground state.", "Learned potentials relaxed some other structures of this formula and put them higher, and DFT didn't calculate them, so one may still be lower."]}, "run_times": {"this_property": ["The learned potential PET-OMat, first guess at the structure, which DFT may not use (6 atoms): 6 s on 4 vCPUs (Intel Xeon).", "The learned potential PET-OMat, screening and relaxations of candidate slabs, 3 runs (at most 112 atoms): from 29 s (1 face) to 2.2 min (12 faces) on 16 vCPUs (AMD EPYC), summing to 3.2 min.", "r²SCAN relaxation in a fixed cell, 5 runs (cell with vacuum): from 18 s (18 atoms, 81 k-points, 4 steps) to 39 s (30 atoms, 36 k-points, 5 steps) on 16 vCPUs (AMD EPYC), summing to 2.2 min.", "r²SCAN single point, 8 runs: from 19 s (6 atoms, 2,430 k-points) to 34 s (18 atoms, 196 k-points, cell with vacuum) on 16 vCPUs (AMD EPYC), summing to 3.7 min.", "Together these used 2.5 vCPU-hours.", "These runs were for 5 cuts of its faces together."]}}